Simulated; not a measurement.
{"formula": "W2Rh4Pt3", "space_group": "C2/m", "property": "relaxed structure and formation energy", "method": {"name": "r²SCAN", "program": "dft", "known_error": "On alloys and other crystals with few anions or none in our tests, it missed measured formation enthalpies by 0.05 eV per atom and volumes by 1.5% on average. Its competing phases and elements may have used any of our builds. Put on one zero, their energies agreed within 0.13 meV per atom in nine of ten, but about one magnetic run in fifty ended in another state."}, "notes": ["A learned potential took the relaxation's first steps, and DFT finished it. No distortion of lower symmetry was looked for, except any that an order of spins or orbitals brings, so the crystal may be unstable against one.", "The values with spin–orbit coupling rest on a further run, with no atom moved. All the others leave it out.", "The hull is built from a list of measured and predicted phases of these elements, in the same method. Most of those were relaxed by a learned potential and then loosely by DFT, which in a few left the potential's cell as it was.", "In our tests the cohesive energies of 22 transition metals missed by 0.4 eV per atom on average, and a compound carries its elements' errors in proportion.", "The states at the Fermi level are averaged over about 0.1 eV.", "A label such as Rh1 counts that element's sites, in the structure's order.", "The formation energy is relative to bcc W, fcc Rh and fcc Pt.", "Our list of phases has no other structure of this formula, so none was compared."], "values": {"formation_energy_eV_per_atom": -0.212, "energy_above_hull_meV_per_atom": 67, "cohesive_energy_eV_per_atom": 6.29, "band_gap_eV": 0.0, "states_at_fermi_level_per_eV_per_atom": 0.89, "unenhanced_sommerfeld_coefficient_mJ_per_K2_per_mol_of_atoms": 2.09, "density_g_per_cm3": 17.15, "volume_Å3_per_atom": 14.68, "magnetic_order": "none", "formation_energy_with_spin_orbit_eV_per_atom": -0.205, "band_gap_with_spin_orbit_eV": 0.0, "states_at_fermi_level_with_spin_orbit_per_eV_per_atom": 0.86, "dimensions_of_bonding": 3, "is_polar": false, "nearest_neighbours_Å": {"W–Rh": 2.63, "Rh–Pt": 2.66, "W–Pt": 2.72}, "neighbours": {"W": "5 Rh at 2.63 to 2.71 Å, 5 Pt (1 at 2.72, 2 at 2.73 and 2 at 2.74 Å) and 2 W at 2.82 Å [cuboctahedron]", "Rh1": "3 W (2 at 2.65 and 1 at 2.70 Å), 4 Pt (1 at 2.66, 2 at 2.73 and 1 at 2.80 Å) and 5 Rh (2 at 2.73, 1 at 2.86 and 2 at 2.92 Å) [cuboctahedron]", "Rh2": "2 W at 2.63 and 2.71 Å, 6 Pt (2 at 2.70, 2 at 2.79 and 2 at 2.82 Å) and 4 Rh (2 at 2.73 and 2 at 2.86 Å) [cuboctahedron]", "Pt1": "6 Rh (2 at 2.66 and 4 at 2.70 Å), 4 W at 2.73 Å and 2 Pt at 2.76 Å [cuboctahedron]", "Pt2": "3 W (1 at 2.72 and 2 at 2.74 Å), 7 Rh at 2.73 to 2.82 Å and 2 Pt at 2.76 and 2.84 Å [cuboctahedron]"}, "lowest_mixture_of_other_formulas": [{"formula": "WRhPt2", "space_group": "Pmmn", "share_of_atoms": 0.4, "formation_energy_eV_per_atom": -0.3, "structure_is_from": "Alexandria"}, {"formula": "WRh3", "space_group": "P6_3/mmc", "share_of_atoms": 0.4, "formation_energy_eV_per_atom": -0.28, "structure_is_from": "the Materials Project"}, {"formula": "WRh2Pt6", "space_group": "P4_2/mnm", "share_of_atoms": 0.2, "formation_energy_eV_per_atom": -0.237, "structure_is_by_analogy": true}], "energy_above_that_mixture_meV_per_atom": 67}, "structure": {"cell": {"a": 11.712, "b": 3.904, "c": 6.093, "beta": 108.5}, "sites": [["W", "4i", 0.3365, 0, 0.997], ["Rh", "4i", 0.218, 0, 0.312], ["Rh", "4i", 0.4434, 0, 0.6764], ["Pt", "2a", 0, 0, 0], ["Pt", "4i", 0.1159, 0, 0.6696]], "relaxed_in": "r²SCAN", "before_relaxation": {"source": "a calculated one from the Alexandria database", "space_group": "C2/m", "cell": {"a": 11.797, "b": 3.938, "c": 6.153, "beta": 108.56}, "sites": [["W", "4i", 0.3358, 0, 0.997], ["Rh", "4i", 0.2187, 0, 0.3141], ["Rh", "4i", 0.4436, 0, 0.6758], ["Pt", "2a", 0, 0, 0], ["Pt", "4i", 0.1156, 0, 0.6704]]}}, "notes_on_the_results": {"notes": ["No lower state came from starting with parallel or opposed spins."]}, "run_times": {"relaxation_and_ground_state": ["The learned potential PET-MAD, first guess at the structure, which DFT may not use (9 atoms): 17 s on 4 vCPUs (AMD EPYC).", "r²SCAN single point, 9 runs (9 atoms): from 16 s (240 k-points, light settings) to 50 s (240 k-points, spin-polarised, light settings) on 4 vCPUs (Intel Xeon), summing to 5.1 min.", "r²SCAN single point, 3 runs: from 20 s to 30 s (both of those: 18 atoms, 120 k-points, spin-polarised, light settings) on 16 vCPUs (Intel Xeon), summing to 71 s.", "r²SCAN relaxation (9 atoms, 288 k-points, 6 steps): 14 s on 16 vCPUs (Intel Xeon).", "r²SCAN single point with band energies (9 atoms, 360 k-points, bands at 465 k-points): 26 s on 16 vCPUs (Intel Xeon).", "r²SCAN single point with density of states (9 atoms, 240 k-points, 1,920-point k-mesh for the density of states): 13 s on 16 vCPUs (Intel Xeon).", "r²SCAN+SOC single point with density of states (9 atoms, 240 k-points, 1,920-point k-mesh for the density of states): 71 s on 16 vCPUs (Intel Xeon).", "Together these used 74 vCPU-minutes."]}}